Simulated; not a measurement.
{"formula": "Cs3Ta5O14", "space_group": "P31m", "property": "electric field gradients and quadrupole couplings", "method": {"name": "r²SCAN", "program": "dft", "known_error": "In our tests on 74 crystals, 83 quadrupole couplings of various elements lay typically 10% from the measured ones, and within 25% four times in five, though small ones can be far off."}, "notes": ["The gradients are for atoms at rest. Vzz is the tensor's principal value of largest size. A coupling is the size of eQVzz/h, for the isotope's tabulated quadrupole moment Q (Stone, IAEA, INDC(NDS)-0833, 2021). A site's number counts its element's sites in the structure's order.", "Spin–orbit coupling is left out, which can move the gradients at and beside Ta. In our tests it moved some heavy elements' by next to nothing, and Bi's in Bi₂Se₃ by over half.", "The remaining notes are on the crystal's structure and ground state.", "In a wide-gap oxide of Ti, V, Nb, Ta, Mo or W, the gap in r²SCAN is typically 0 to 15% below the measured edge of absorption, by our tests.", "With spin–orbit coupling a gap in r²SCAN is usually too narrow, so it needn't be nearer the real one than the gap without."], "caution": "The crystal's structure or ground state is in some doubt; see the notes after the results.", "structure": {"cell": {"a": 9.319, "c": 5.612}, "sites": [["Cs", "3c", 0.3788, 0, 0], ["Ta", "2b", "1/3", "2/3", 0.4918], ["Ta", "3c", 0.7709, 0, 0.5071], ["O", "2b", "1/3", "2/3", 0.8077], ["O", "3c", 0.1695, 0, 0.4503], ["O", "3c", 0.7466, 0, 0.8171], ["O", "6d", 0.1669, 0.709, 0.3874]], "relaxed_in": "r²SCAN", "starting_structure": "a guess, made by putting other elements into a known structure and scaling its cell"}, "values": {"sites": {"Cs": {"Vzz_1e21_V_per_m2": 7.88, "asymmetry": 0.7, "isotope": "133Cs", "quadrupole_coupling_size_MHz": 0.654, "highest_NQR_line_MHz": 0.133}, "Ta1": {"Vzz_1e21_V_per_m2": 4.93, "asymmetry": 0.0, "isotope": "181Ta", "quadrupole_coupling_size_MHz": 378, "highest_NQR_line_MHz": 80.9}, "Ta2": {"Vzz_1e21_V_per_m2": 29.1, "asymmetry": 0.09, "isotope": "181Ta", "quadrupole_coupling_size_MHz": 2230, "highest_NQR_line_MHz": 478}, "O1": {"Vzz_1e21_V_per_m2": -1.24, "asymmetry": 0.0, "Vzz_axis": "along c (towards a neighbouring Ta)", "isotope": "17O", "quadrupole_coupling_size_MHz": 0.767, "highest_NQR_line_MHz": 0.23}, "O2": {"Vzz_1e21_V_per_m2": 2.8, "asymmetry": 0.18, "Vzz_axis": "at right angles to c", "isotope": "17O", "quadrupole_coupling_size_MHz": 1.73, "highest_NQR_line_MHz": 0.517}, "O3": {"Vzz_1e21_V_per_m2": -1.27, "asymmetry": 0.07, "Vzz_axis": "along c (towards a neighbouring Ta)", "isotope": "17O", "quadrupole_coupling_size_MHz": 0.783, "highest_NQR_line_MHz": 0.235}, "O4": {"Vzz_1e21_V_per_m2": 2.6, "asymmetry": 0.23, "Vzz_axis": "at 14° to its shortest bond (to Ta)", "isotope": "17O", "quadrupole_coupling_size_MHz": 1.61, "highest_NQR_line_MHz": 0.479}}}, "ground_state": {"method": "r²SCAN", "program": "dft", "energy_above_hull_meV_per_atom": 122, "magnetic_order": "none"}, "notes_on_the_results": {"notes": ["By Löwdin's projections, O2's p orbital along the axis of Vzz holds 1.59 electrons, and the two across it 1.69 each on average; O3's p orbital along the axis of Vzz holds 1.58 electrons, and the two across it 1.59 each on average; O4's p orbital along the axis of Vzz holds 1.59 electrons, and the two across it 1.68 each on average. These counts move charge from anions to cations, so they compare only between sites with like neighbours, and to about 0.03 electron. In our tests an imbalance of under 0.2 electron followed the gradient poorly.", "The remaining notes are on the crystal's structure and ground state.", "The crystal lies 122 meV per atom above another structure of this formula, one from the Materials Project in space group Pbam."]}, "run_times": {"this_property": ["r²SCAN single point with electric field gradients (22 atoms, 112 k-points): 46 s on 4 vCPUs (Intel Xeon).", "r²SCAN single point (22 atoms, 112 k-points): 68 s on 4 vCPUs (Intel Xeon).", "Together these used 7.6 vCPU-minutes."]}}